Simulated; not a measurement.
{"formula": "Rb2PoSe4", "space_group": "C2/m", "property": "relaxed structure and formation energy", "method": {"name": "r²SCAN+rVV10", "program": "dft", "known_error": "On compounds with a large volume per atom in our tests, it missed measured formation enthalpies by 0.06 eV per atom and volumes by 1.7% on average."}, "notes": ["A learned potential took the relaxation's first steps, and DFT finished it. No distortion of lower symmetry was looked for, except any that an order of spins or orbitals brings, so the crystal may be unstable against one.", "The values with spin–orbit coupling rest on a further run, with no atom moved. All the others leave it out.", "The hull is built from a list of measured and predicted phases of these elements, in the same method. Most of those were relaxed by a learned potential and then loosely by DFT, which in a few left the potential's cell as it was.", "Without spin–orbit coupling, which lowers free atoms of Tl, Pb, Bi and Po, the cohesive energy is too high.", "The density takes Po's mass number as 209.", "Our list of phases has no other structure of this formula, so none was compared.", "Nearly all the compounds of Po from which the hull is built are copies of like elements' compounds, so a missing competing phase is likelier than usual.", "Polonium has no stable isotope, so this crystal is radioactive."], "caution": "Some of these results are doubtful; see the notes after them.", "structure": {"cell": {"a": 11.004, "b": 8.615, "c": 5.332, "beta": 115.89}, "sites": [["Rb", "4i", 0.3257, 0, 0.6759], ["Po", "2a", 0, 0, 0], ["Se", "8j", 0.0859, 0.2413, 0.7344]], "relaxed_in": "r²SCAN+rVV10", "before_relaxation": {"source": "a guess, made by putting other elements into another crystal's structure, with its cell estimated from like compounds, by learned potentials and a fit to DFT's volumes", "space_group": "C2/m", "cell": {"a": 11.184, "b": 8.754, "c": 5.361, "beta": 115.35}, "sites": [["Rb", "4i", 0.3253, 0, 0.669], ["Po", "2a", 0, 0, 0], ["Se", "8j", 0.0835, 0.2363, 0.7322]]}}, "values": {"formation_energy_eV_per_atom": -0.773, "energy_above_hull_meV_per_atom": 0, "cohesive_energy_eV_per_atom": 2.9, "band_gap_eV": 1.09, "gap_is_direct": false, "least_direct_gap_eV": 1.36, "density_g_per_cm3": 5.08, "volume_Å3_per_atom": 32.48, "magnetic_order": "none", "formation_energy_with_spin_orbit_eV_per_atom": -0.764, "band_gap_with_spin_orbit_eV": 1.05, "least_direct_gap_with_spin_orbit_eV": 1.31, "dimensions_of_bonding": 3, "is_polar": false, "nearest_neighbours_Å": {"Se–Se": 2.39, "Po–Se": 2.9, "Rb–Se": 3.48}, "neighbours": {"Rb": "8 Se at 3.48 to 3.62 Å", "Po": "4 Se at 2.90 Å [PoSe₄ square]", "Se": "1 Se at 2.39 Å, 1 Po at 2.90 Å (Se–Se–Po 104°) and 4 Rb at 3.48 to 3.62 Å"}, "shortest_distances_of_other_pairs_Å": {"Rb–Po": 3.82, "Rb–Rb": 3.88}, "lowest_mixture_of_other_formulas": [{"formula": "RbPoSe3", "space_group": "P2_1/c", "share_of_atoms": 0.476, "formation_energy_eV_per_atom": -0.553, "structure_is_by_analogy": true}, {"formula": "Rb2PoSe3", "space_group": "C2/c", "share_of_atoms": 0.286, "formation_energy_eV_per_atom": -0.826, "structure_is_by_analogy": true}, {"formula": "Rb2Se3", "space_group": "Cmc2_1", "share_of_atoms": 0.238, "formation_energy_eV_per_atom": -0.967, "structure_is_from": "the Materials Project"}], "energy_above_that_mixture_meV_per_atom": -44}, "notes_on_the_results": {"notes": ["The formation energy is relative to bcc Rb, simple cubic Po and trigonal Se.", "The relaxed crystal is itself among the listed phases, one built by analogy with a form of Rb₂TeSe₄.", "No moments survive from a start with parallel spins.", "The band gap is indirect, from Γ to a point near k = (1, 0.17, −0.5). The least direct gap lies at a point near k = (0.75, 0.38, −0.36). Here k is in the reciprocal axes of the conventional cell.", "Spin–orbit coupling narrows the gap in r²SCAN+rVV10 little, if at all. In our tests on such compounds of Pb, Bi or Po, that gap was typically 20 to 30% narrower than HSE06's, which may itself be too wide."]}, "run_times": {"relaxation_and_ground_state": ["The learned potential PET-MAD, first guess at the structure, which DFT may not use (7 atoms): 11 s on 4 vCPUs (AMD EPYC).", "r²SCAN+rVV10 single point, 3 runs (7 atoms): from 22 s (30 k-points) to 48 s (180 k-points) on 4 vCPUs (Intel Xeon), summing to 1.9 min.", "r²SCAN+rVV10 relaxation (7 atoms, 36 k-points, 7 steps): 2.1 min on 4 vCPUs (Intel Xeon).", "r²SCAN+rVV10 single point with band energies, 2 runs (7 atoms, 45 k-points): 33 s (bands at 32 k-points) and 53 s (bands at 79 k-points) on 4 vCPUs (Intel Xeon).", "r²SCAN+rVV10+SOC single point with band energies (7 atoms, 30 k-points, bands at 13 k-points): 44 s on 16 vCPUs (Intel Xeon).", "Together these used 35 vCPU-minutes."]}}